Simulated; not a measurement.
{"formula": "Rb2(N3)Br", "space_group": "P4/mbm", "property": "refractive index and optical absorption", "method": {"name": "r²SCAN+rVV10 by independent particles, moved to HSE06's gap, without excitons, local fields, phonons or spin–orbit coupling", "program": "dft", "known_error": "In our tests on 54 crystals with direct gaps over 1.2 eV, it missed the refractive index measured below the gap by 3% on average, while Abbe numbers were about a quarter too high, and absorption near the edge was often only half the measured."}, "notes": ["Local fields, which are strong in a molecule or a molecular ion, would lower the index most along its bonds, and can halve the birefringence.", "The onsets rest on HSE06's gap, which is too narrow in such halides, and leave out excitons, which lower a real edge and so take back part of that error. In our tests on five, that gap lay from 1.5 eV under the measured edge of absorption to 0.3 above it.", "The remaining notes are on the crystal's structure and ground state.", "r²SCAN makes azides too stable beside N₂. So an azide can seem stable though the real one would release energy by giving off N₂.", "The gap in r²SCAN+rVV10 is typically 20 to 30% too narrow, by our tests."], "structure": {"cell": {"a": 6.024, "c": 7.658}, "sites": [["Rb", "4e", 0, 0, 0.2481], ["N", "2c", 0, 0.5, 0.5], ["N", "4h", 0.138, 0.638, 0.5], ["Br", "2d", 0, 0.5, 0]], "relaxed_in": "r²SCAN+rVV10", "starting_structure": "a calculated one, made by putting other elements into a structure from the Materials Project or the Crystallography Open Database and relaxing it with the learned potential PET-OMat"}, "values": {"refractive_index_at_long_wavelengths": 1.72, "electronic_permittivity": 2.96, "refractive_index_at_589_nm": 1.75, "refractive_index_at_589_nm_by_polarisation": {"across c": 1.83, "along c": 1.6}, "birefringence_at_long_wavelengths": 0.204, "birefringence_at_589_nm": 0.226, "abbe_number": 32, "onset_of_direct_absorption_at_1_per_μm_eV": 5.65, "onset_above_band_gap_eV": 0.42, "onset_of_direct_absorption_at_10_per_μm_eV": 6.02, "direct_absorption_at_589_nm_per_μm": 0, "efficiency_of_an_ideal_solar_cell_0.5_μm_thick_by_direct_absorption_percent": 0.0}, "ground_state": {"method": "r²SCAN+rVV10", "program": "dft", "energy_above_hull_meV_per_atom": 0, "magnetic_order": "none"}, "notes_on_the_results": {"notes": ["Every transition is moved up by 0.73 eV, which makes the least direct gap 5.23 eV, as in HSE06. That is also its band gap.", "The transition across r²SCAN+rVV10's least direct gap, at Z, is forbidden or nearly so: its Kane energy 2|p|²/m is under 0.01 eV. The first transition at that point whose mean Kane energy is 1 eV or more lies 0.43 eV higher.", "Direct absorption that is under 1 per μm, but can still matter in a thick piece, begins at the least direct gap of 5.23 eV.", "Some polarisation reaches 1 per μm at 5.64 eV, and at 6.64 eV all of them do, a spread of 1.00 eV. By axis, it is first reached at 5.64 eV across c and 6.64 eV along c.", "Up to 12 eV, the mean ε₂, smoothed by 0.1 eV, has peaks of 8.6 at 6.6 eV, 3.2 at 8.4 eV and 2.8 at 10.6 eV."]}, "run_times": {"this_property": ["HSE06 single point with band energies (12 atoms, 3×3×3 k-mesh, bands at 4 k-points): 7 s on 16 vCPUs (AMD EPYC).", "r²SCAN+rVV10 single point with independent-particle optics (12 atoms, 64 k-points, 92 bands, k·p interpolation between the k-points): 49 s on 4 vCPUs (Intel Xeon).", "r²SCAN+rVV10 single point with independent-particle optics (12 atoms, 64 k-points, 1 k-point for the optics, 27 empty bands): 23 s on 4 vCPUs (Intel Xeon).", "Together these used 6.7 vCPU-minutes."]}}